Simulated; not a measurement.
{"formula": "Rb5NbS4Cl2", "space_group": "Amm2", "property": "refractive index and optical absorption", "method": {"name": "r²SCAN+rVV10 by independent particles, moved to HSE06's gap, without excitons, local fields, phonons or spin–orbit coupling", "program": "dft", "known_error": "In our tests on 54 crystals with direct gaps over 1.2 eV, it missed the refractive index measured below the gap by 3% on average, while Abbe numbers were about a quarter too high, and absorption near the edge was often only half the measured."}, "notes": ["The onsets share the error of HSE06's gap. We have no test on such crystals, and in our tests on other compounds of early transition metals HSE06 was usually wider than the measured gap, mostly an edge of absorption, by 0.4 to 1.0 eV.", "Coordinates of k are in the reciprocal axes of the conventional cell.", "The remaining notes are on the crystal's structure and ground state.", "The gap in r²SCAN+rVV10 is typically 20 to 30% too narrow, by our tests."], "structure": {"cell": {"a": 9.87, "b": 10.962, "c": 7.719}, "sites": [["Rb", "2a", 0, 0, 0], ["Rb", "8f", 0.2581, 0.1918, 0.4778], ["Nb", "2b", 0.5, 0, 0.9585], ["S", "4c", 0.3097, 0, 0.1283], ["S", "4e", 0.5, 0.1652, 0.7802], ["Cl", "4d", 0, 0.2291, 0.7318]], "relaxed_in": "r²SCAN+rVV10", "starting_structure": "a calculated one from the Alexandria database"}, "values": {"refractive_index_at_long_wavelengths": 1.84, "electronic_permittivity": 3.38, "refractive_index_at_589_nm": 1.92, "refractive_index_at_589_nm_by_polarisation": {"along a": 1.91, "along b": 1.91, "along c": 1.92}, "birefringence_at_long_wavelengths": 0.011, "birefringence_at_589_nm": 0.011, "abbe_number": 13, "onset_of_direct_absorption_at_1_per_μm_eV": 3.55, "onset_above_band_gap_eV": 0.06, "onset_of_direct_absorption_at_10_per_μm_eV": 3.73, "direct_absorption_at_589_nm_per_μm": 0, "efficiency_of_an_ideal_solar_cell_0.5_μm_thick_by_direct_absorption_percent": 1.1}, "ground_state": {"method": "r²SCAN+rVV10", "program": "dft", "energy_above_hull_meV_per_atom": 61, "magnetic_order": "none"}, "notes_on_the_results": {"notes": ["Every transition is moved up by 0.64 eV, which makes the least direct gap 3.49 eV, as in HSE06. That is also its band gap.", "The transition across r²SCAN+rVV10's least direct gap, at the zone-boundary point k = (0.5, 1, 0), is weak: its Kane energy 2|p|²/m is 0.11 eV, as a mean over polarisations (0.33 along a, 0.00 along b and 0.00 along c). The first transition at that point whose mean Kane energy is 1 eV or more lies 1.16 eV higher.", "Some polarisation reaches 1 per μm at 3.52 eV, and at 3.66 eV all of them do, a spread of 0.15 eV. By axis, it is first reached at 3.52 eV along a, 3.54 eV along b and 3.66 eV along c.", "Up to 10 eV, the mean ε₂, smoothed by 0.1 eV, has 5 peaks, of which the lowest in energy and the most prominent are 3.5 at 4.0 eV, 3.7 at 4.9 eV, 3.5 at 5.7 eV and 4.1 at 6.5 eV."]}, "run_times": {"this_property": ["HSE06 single point (12 atoms, 32 k-points): 18 s on 16 vCPUs (Intel Xeon).", "r²SCAN+rVV10 single point with independent-particle optics (12 atoms, 48 k-points, 24-point k-mesh for the optics, 125 bands, k·p interpolation between the k-points): 2.3 min on 4 vCPUs (Intel Xeon).", "r²SCAN+rVV10 single point with independent-particle optics (12 atoms, 48 k-points, 1 k-point for the optics, 34 empty bands): 72 s on 4 vCPUs (Intel Xeon).", "Together these used 19 vCPU-minutes."]}}